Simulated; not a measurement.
{"formula": "Ti4O7", "space_group": "P-1", "property": "relaxed structure and ground state", "method": {"name": "vdW-DF3-opt2", "program": "VASP 6.6.1", "in_general": "The crystal is relaxed with density functional theory in VASP, a plane-wave PAW code, using vdW-DF3-opt2, a nonlocal van der Waals functional, with spin. DFT starts from a learned potential's guess (PET-MAD or PET-OMat) where that lies near the starting structure, and from the starting structure too where the guess goes far. A few collinear magnetic orders are tried wherever a moment survives, and the relaxation keeps the starting symmetry unless such an order lowers it. All this is at 0 K, for perfectly ordered crystals, without zero-point energy, spin–orbit coupling or a Hubbard U. VASP gives the energies, forces and stresses, and our own optimiser moves the atoms and the cell, with the stress corrected for the finite cutoff.", "caveats": ["The ground state's runs didn't search the filling of the open d or f shell, so a state of lower energy, perhaps with a gap, may have been missed."]}, "structure": {"cell": {"a": 5.579, "b": 6.888, "c": 7.118, "alpha": 64.21, "beta": 71.31, "gamma": 75.32}, "sites": [["Ti", "2i", 0.1838, 0.0957, 0.2642], ["Ti", "2i", 0.1868, 0.0973, 0.7607], ["Ti", "2i", 0.2842, 0.6239, 0.5927], ["Ti", "2i", 0.2841, 0.6333, 0.0835], ["O", "2i", 0.0256, 0.1743, 0.5186], ["O", "2i", 0.0859, 0.3857, 0.7673], ["O", "2i", 0.173, 0.7787, 0.798], ["O", "2i", 0.2063, 0.947, 0.0672], ["O", "2i", 0.3538, 0.3367, 0.0863], ["O", "2i", 0.3884, 0.5337, 0.3478], ["O", "2i", 0.4648, 0.8956, 0.3731]], "relaxed_in": "vdW-DF3-opt2", "starting_structure": "a measured one from the Crystallography Open Database", "before_relaxation": {"space_group": "P-1", "cell": {"a": 5.594, "b": 6.913, "c": 7.13, "alpha": 64.09, "beta": 70.98, "gamma": 75.32}, "sites": [["Ti", "2i", 0.1813, 0.0987, 0.2582], ["Ti", "2i", 0.1875, 0.1005, 0.7573], ["Ti", "2i", 0.2826, 0.6281, 0.5915], ["Ti", "2i", 0.2828, 0.6319, 0.0892], ["O", "2i", 0.0271, 0.1692, 0.5218], ["O", "2i", 0.0862, 0.3862, 0.7631], ["O", "2i", 0.1762, 0.7792, 0.8001], ["O", "2i", 0.2091, 0.9468, 0.0622], ["O", "2i", 0.3536, 0.3404, 0.083], ["O", "2i", 0.3915, 0.5318, 0.3456], ["O", "2i", 0.4602, 0.8956, 0.373]]}}, "values": {"volume_Å3_per_atom": 10.51, "density_g_per_cm3": 4.36, "formation_energy_eV_per_atom": -3.209, "band_gap_eV": 0.0, "magnetic_order": "ferromagnetic", "net_spin_moment_μB_per_formula_unit": 0.76, "largest_atomic_spin_moment_μB": 0.23}, "measured": ["Measured at an unlisted temperature: a = 5.594 Å, b = 6.913 Å, c = 7.130 Å, α = 64.09°, β = 70.98° and γ = 75.32° (Hodeau and Marezio, Journal of Solid State Chemistry, 1979; COD 1008049). The relaxed volume is 0.5% smaller. In the measured cell, the relaxed fractional coordinates put every atom within 0.05 Å of its measured place."], "notes_on_the_results": {"notes": ["Relaxed Ti₄O₇: space group P-1, 22 atoms in the primitive cell, 10.51 Å³ per atom, 4.36 g/cm³", "Neighbours: Ti1, Ti2, Ti3 and Ti4 have 6 O at 1.86 to 2.17 Å [TiO₆ octahedron, uneven bonds, angles 77 to 104°]. O1, O3 and O4 have 4 Ti at 1.98 to 2.17 Å. O2, O5, O6 and O7 have 3 Ti at 1.86 to 2.09 Å. The shortest Ti–Ti distance is 2.81 Å.", "Formation energy: −3.209 eV per atom, from ω-Ti (space group P6/mmm; vdW-DF3-opt2 puts this form 12 meV per atom lower than hcp Ti) and O₂ molecules.", "Magnetism: undecided, since the lowest states are too close to rank with confidence. One has opposed spins and no net moment, and the results here are for another, which is ferromagnetic, with a net moment of 0.76 μB per formula unit (μ₀M = 0.076 T). The moments within atomic spheres, whose radii are about 0.4 of each atom's shortest bond and so grow with it, are Ti1 0.06, Ti2 0.06, Ti3 0.17, Ti4 0.23 μB.", "This is the lowest state found from eight collinear starts. On the structure relaxed from parallel spins, rougher runs with fewer k-points give the states these energies in meV per magnetic atom, by the share of Ti4–Ti4 pairs that are opposed: parallel, 0; all at 5.10 Å (0.2 μB on only half of the Ti), +3.7; no moments, +6.8. With each relaxed and with the full k-points, the best other state lies 1.7 meV per magnetic atom higher. The atoms that count as magnetic here are half of the Ti.", "Band gap (vdW-DF3-opt2): none, so it is a metal. The density of states at the Fermi level, averaged over about 0.1 eV, is 0.48 per eV per atom. Its spin polarisation is 30%, in favour of the majority spin."]}, "run_times": {"this_calculation": ["The learned potential PET-MAD, first guess at the structure, which DFT may not use (22 atoms): 12 s on 4 vCPUs (AMD EPYC).", "VASP, vdW-DF3-opt2 single point, 13 runs: from 2.6 min (22 atoms, 24 k-points, spin-polarised, light settings) to 51 min (44 atoms, 108 k-points, spin-polarised) on 32 vCPUs, summing to 2.4 h.", "The learned potential PET-OMat, finite-difference Hessian to precondition DFT's relaxation, 3 runs: from 13 s (22 atoms) to 21 s (44 atoms) on 4 vCPUs (AMD EPYC), summing to 47 s.", "VASP, vdW-DF3-opt2 relaxation, 3 runs: from 18 min (22 atoms, 100 k-points, 5 steps) to 2.6 h (44 atoms, 108 k-points, spin-polarised, 3 steps) on 32 vCPUs (AMD EPYC), summing to 3.2 h.", "VASP, vdW-DF3-opt2 single point with band energies (22 atoms, 216 k-points, bands at 294 k-points, spin-polarised): 45 min on 32 vCPUs (AMD EPYC).", "Together these used 203 vCPU-hours."]}}